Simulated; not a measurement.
{"formula": "CdSnSBr2", "space_group": "Cmcm", "property": "spin–orbit splittings at the band edges", "method": {"name": "r²SCAN with spin–orbit coupling", "program": "dft", "known_error": "In our tests on 11 semiconductors with no atom heavier than tellurium, r²SCAN's split-off energies were typically 5% under the measured ones (in Carrier and Wei, arXiv:cond-mat/0403409), while its gaps are usually too narrow, and its spin splittings have had only one test against measurement (Sakano et al., arXiv:1205.3005)."}, "notes": ["The bands, and so the gap, were made self-consistent with spin–orbit coupling, with no atom moved.", "The crystal has an inversion, which with time reversal keeps every level twofold, so no band's spins are split.", "Coordinates of k are in the reciprocal axes of the conventional cell.", "The remaining notes are on the crystal's structure and ground state.", "The gap in r²SCAN+rVV10 is typically 20 to 30% too narrow, by our tests."], "structure": {"cell": {"a": 4.044, "b": 13.857, "c": 9.66}, "sites": [["Cd", "4a", 0, 0, 0], ["Sn", "4c", 0, 0.3075, 0.25], ["S", "4c", 0, 0.9326, 0.25], ["Br", "8f", 0, 0.3612, 0.5533]], "relaxed_in": "r²SCAN+rVV10", "starting_structure": "a calculated one from the Open Quantum Materials Database"}, "values": {"r²SCAN_gap_without_the_coupling_eV": 2.52, "r²SCAN_gap_with_the_coupling_eV": 2.51, "valence_top_at": "near k = (0, 1, 0.42)", "conduction_bottom_at": "Γ", "valence_spin_splitting_meV": 0, "valence_spin_splitting_coefficient_α_eV_Å": 0, "conduction_spin_splitting_meV": 0, "conduction_spin_splitting_coefficient_α_eV_Å": 0}, "measured": ["Measured on CdSnSBr2 (orthorhombic): band gap 2.72 eV."], "ground_state": {"method": "r²SCAN+rVV10", "program": "dft", "energy_above_hull_meV_per_atom": 0, "magnetic_order": "none"}, "notes_on_the_results": {"notes": ["Without the coupling, neither edge is a threefold level that lies clear of the other bands, so no split-off energy is given."]}, "run_times": {"this_property": ["r²SCAN single point, 2 runs (10 atoms): 9 s (48 k-points) and 16 s (144 k-points) on 4 vCPUs (Intel Xeon).", "r²SCAN single point with band energies, 3 runs (10 atoms, 48 k-points): from 10 s (bands at 8 k-points) to 40 s (bands at 63 k-points) on 4 vCPUs (Intel Xeon), summing to 68 s.", "r²SCAN+SOC single point with band energies (10 atoms, 48 k-points, with a search for the band edges over many further k-points): 12 s on 16 vCPUs (AMD EPYC).", "Together these used 9.4 vCPU-minutes."]}}